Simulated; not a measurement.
{"title": "Sb dissolved in Ta₂N", "series": ["Guests in Ta₂N, between the sites", "Guests in Ta₂N, on the N site", "Guests in Ta₂N, on the Ta site", "Sb in conducting nitrides, between the sites", "Sb in conducting nitrides, on a metal's site", "Sb in conducting nitrides, on a non-metal's site"], "method": "Plane-wave PAW DFT in our DFT code, in a neutral periodic cell of the ideal crystal, of fixed size, at 0 K, with no zero-point energy or spin–orbit coupling. The learned potential PET-OMat-S 1.0 proposed starting structures, and gives none of the values. r²SCAN relaxed them with quicker settings: a 2×2×2 k-mesh, a smearing of 0.2 eV, coarser grids, larger cores for a host's late metals, and plane waves that fade out around 390 eV. r²SCAN's energies are single points at those structures, on a 6×6×6 mesh (interpolated from a coarser one) with that cutoff at 510 eV and a search for lower electronic and magnetic states, and are extrapolated from a smearing of 0.1 eV to none. PBEsol, RPBE and optB86b-vdW gave single points on the coarse mesh, with spin only where r²SCAN has moments and with those structures stretched to each one's own lattice, and take r²SCAN's correction for the mesh. Tantalum has 13 valence electrons.", "definitions": "A solution energy is that of putting one guest atom in the crystal, and is positive where that costs energy. The guest comes from rhombohedral Sb. A removed host atom goes to a reservoir at either of two limits. Each is where the host meets that pure element (body-centred cubic Ta; N₂ gas) or, if that comes first, where the other element's vacancies cost nothing. Each method has its own limits, which are named as in r²SCAN. These are outer bounds, which ignore antisites, the host's other compounds and any that the guest would form. A relaxation volume is by how much the defect would swell the crystal at a fixed shape (which the bulk modulus also assumes), from the cell's pressure. The strain energy is roughly what that swelling would take off the solution energy, and hasn't been taken off. A route's highest saddle includes the making of any vacancy, and so is its activation energy in equilibrium, along its easiest direction. Routes and sites that aren't listed aren't compared, and may be lower.", "known_errors": "These solution energies haven't been checked against measurements. Interstitials' barriers in compounds haven't been checked against measurements. In compounds, activation energies were on average 51% off the measured ones, and 9 of 10 were too high. That misses our mark for the values. In tests, a final mesh 1.6 times as dense moved 9 solution energies by 0.03 eV on average (0.9% of their size, and 0.06 eV at most). Cells of twice the size moved 15 solution energies by 0.05 eV on average (1.4% of their size, and 0.19 eV at most). VASP in our DFT code's place moved 9 solution energies by 0.01 eV on average (0.3% of their size, and 0.03 eV at most).", "doubts": ["Some of these results are doubtful; see the notes after them."], "host": {"name": "Ta₂N", "structure": "ε-Fe₂N type, a hexagonal metal with half its octahedral holes filled", "space_group": "P-31m (162)", "r²SCAN lattice constants, Å": [5.29, 5.29, 4.931], "r²SCAN bulk modulus, GPa": 298, "supercell": "108 sites, at least 11.67 Å from their images", "formation energy, eV per atom": {"r²SCAN": -1.03, "PBEsol": -1.06, "RPBE": -0.78, "optB86b-vdW": -1.03}, "r²SCAN mean Bader charges, e": {"Ta": 0.93, "N": -1.86}, "r²SCAN chemical potentials, in eV from the pure elements'": {"Ta-rich": {"Ta": 0.0, "N": -3.09}, "N-rich": {"Ta": -1.54, "N": 0.0}}}, "sites": {"on the Ta site": {"solution energy, eV": {"against pure Ta": {"r²SCAN": 4.59, "PBEsol": 4.28, "RPBE": 4.25, "optB86b-vdW": 4.34}, "Ta-rich": {"r²SCAN": 4.59, "PBEsol": 4.28, "RPBE": 4.25, "optB86b-vdW": 4.34}, "N-rich": {"r²SCAN": 3.05, "PBEsol": 2.69, "RPBE": 3.07, "optB86b-vdW": 2.79}}, "agreement": "r²SCAN, PBEsol, RPBE and optB86b-vdW put its value against pure Ta from 4.25 to 4.59 eV, a spread of 7% of r²SCAN's value.", "in r²SCAN": {"guest's nearest atoms' distances, Å": {"N": [2.34, 2.47, 2.47], "Ta": [2.85, 2.91, 2.91, 3.0, 3.0]}, "guest's Bader charge, e": -0.21, "guest's Bader volume, Å³": 20.0, "guest's moment, μB": 0.0, "relaxation volume, Å³": 5.8, "those distances in the perfect crystal, Å": {"N": [2.14, 2.16, 2.16]}, "guest's distance from the site, Å": 0.2, "largest move of a host atom, Å": 0.24, "strain energy of the fixed cell, eV": 0.02, "atoms around the guest (x y z from it, Å)": "N 2.02 0.00 1.18; N -0.89 1.69 -1.56; N -0.89 -1.69 -1.56; Ta -1.71 0.00 2.27; Ta 0.99 1.53 2.27; Ta 0.99 -1.53 2.27; Ta -2.56 1.54 -0.23; Ta -2.56 -1.54 -0.23; Ta 0.04 3.09 -0.22; Ta 0.04 -3.09 -0.22; Ta 2.71 1.52 -0.16; Ta 2.71 -1.52 -0.16; Ta -1.72 0.00 -2.66; Ta 0.90 1.54 -2.70; Ta 0.90 -1.54 -2.70"}}, "on the N site": {"solution energy, eV": {"against pure N": {"r²SCAN": 10.06, "PBEsol": 10.16, "RPBE": 9.2, "optB86b-vdW": 10.0}, "Ta-rich": {"r²SCAN": 6.97, "PBEsol": 6.99, "RPBE": 6.85, "optB86b-vdW": 6.91}, "N-rich": {"r²SCAN": 10.06, "PBEsol": 10.16, "RPBE": 9.2, "optB86b-vdW": 10.0}}, "agreement": "r²SCAN, PBEsol, RPBE and optB86b-vdW put its value against pure N from 9.20 to 10.16 eV, a spread of 10% of r²SCAN's value.", "in r²SCAN": {"guest's nearest atoms' distances, Å": {"Ta": [2.53, 2.53, 2.53, 2.53, 2.53, 2.53], "N": [3.15, 3.15, 3.16]}, "guest's Bader charge, e": -1.14, "guest's Bader volume, Å³": 21.3, "guest's moment, μB": 0.0, "relaxation volume, Å³": 26.1, "those distances in the perfect crystal, Å": {"Ta": [2.16, 2.16, 2.16, 2.16, 2.16, 2.16]}, "guest's distance from the site, Å": 0.0, "largest move of a host atom, Å": 0.42, "strain energy of the fixed cell, eV": 0.44, "atoms around the guest (x y z from it, Å)": "Ta -0.84 1.87 -1.48; Ta 0.84 1.87 1.48; Ta -1.20 -1.67 -1.48; Ta -2.04 -0.21 1.48; Ta 1.20 -1.67 1.48; Ta 2.05 -0.21 -1.48; N 0.00 3.15 0.00; N -2.73 -1.58 0.00; N 2.73 -1.58 0.00", "each Wyckoff site's energy over the lowest, with the quicker settings, eV": [["1a", 1.29], ["2d", 0.0]]}}, "added, as an interstitial": {"solution energy, eV": {"r²SCAN": 9.03, "PBEsol": 8.91, "RPBE": 8.8, "optB86b-vdW": 8.76}, "agreement": "r²SCAN, PBEsol, RPBE and optB86b-vdW put it from 8.76 to 9.03 eV, a spread of 3% of r²SCAN's value.", "in r²SCAN": {"form": "The guest lies off the sites, 0.77 Å from the nearest. Empty or shared sites: N (0.8 Å from the guest), Ta (1.8 Å from the guest), Ta (1.8 Å from the guest), Ta (1.8 Å from the guest). An atom of Ta (2.5 Å from the guest) lies off the sites, 2.09 Å from an atom of N. An atom of Ta (2.5 Å from the guest) lies off the sites, 2.09 Å from an atom of N. An atom of Ta (2.5 Å from the guest) lies off the sites, 2.09 Å from an atom of N. An atom of N (3.2 Å from the guest) lies off the sites, 2.16 Å from an atom of Ta.", "guest's nearest atoms' distances, Å": {"Ta": [2.5, 2.5, 2.5, 2.7, 2.7, 2.7], "N": [3.17]}, "guest's Bader charge, e": -0.96, "guest's Bader volume, Å³": 20.9, "guest's moment, μB": 0.0, "relaxation volume, Å³": 27.8, "atoms around the guest (x y z from it, Å)": "Ta 1.47 1.88 0.76; Ta -2.36 0.33 0.76; Ta 0.90 -2.21 0.75; Ta -0.97 1.54 -2.00; Ta -0.85 -1.61 -2.00; Ta 1.82 0.07 -2.00; N 0.00 0.00 -3.17; N -2.75 1.64 -0.83; N 2.79 1.56 -0.83; N -0.04 -3.20 -0.83; Ta -0.86 1.54 2.90; Ta -0.90 -1.52 2.90; Ta 1.76 -0.02 2.90", "strain energy of the fixed cell, eV": 0.5}}}, "compared": {"Ta-rich": {"lowest of these sites": {"r²SCAN": "Ta site", "PBEsol": "Ta site", "RPBE": "Ta site", "optB86b-vdW": "Ta site"}, "each route's highest saddle over the guest on its lowest site, eV": {"as an interstitial": {"r²SCAN": 5.83, "PBEsol": 5.86, "RPBE": 5.76, "optB86b-vdW": 5.6}, "by Ta vacancies": {"r²SCAN": 5.41, "PBEsol": 5.7, "RPBE": 4.96, "optB86b-vdW": 5.47}}, "lowest of these routes": {"r²SCAN": "by Ta vacancies", "PBEsol": "by Ta vacancies", "RPBE": "by Ta vacancies", "optB86b-vdW": "by Ta vacancies"}}, "N-rich": {"lowest of these sites": {"r²SCAN": "Ta site", "PBEsol": "Ta site", "RPBE": "Ta site", "optB86b-vdW": "Ta site"}, "each route's highest saddle over the guest on its lowest site, or in a pair with a vacancy where that lies lower, eV": {"as an interstitial": {"r²SCAN": 7.89, "PBEsol": 7.57, "RPBE": 7.2, "optB86b-vdW": 7.42}, "by Ta vacancies": {"r²SCAN": 4.38, "PBEsol": 4.24, "RPBE": 4.05, "optB86b-vdW": 4.2}}, "such a pair's depth under the lowest site, with its vacancy paid for and with no clusters, eV": {"on Ta sites": {"r²SCAN": 0.52, "PBEsol": 0.13, "RPBE": 0.27, "optB86b-vdW": 0.27}}, "lowest of these routes": {"r²SCAN": "by Ta vacancies", "PBEsol": "by Ta vacancies", "RPBE": "by Ta vacancies", "optB86b-vdW": "by Ta vacancies"}}}, "notes_on_the_results": {"doubts": ["The route by Ta vacancies has doubts, which its own record lists."]}, "run_times": ["r²SCAN relaxation of the perfect supercell, in our DFT code (108 atoms): 62 s on 16 vCPUs (AMD EPYC).", "r²SCAN single points at the full cutoff, on the fine mesh with a search for lower electronic states, and on the coarse mesh, in our DFT code (108 atoms): 356 s on 32 vCPUs (AMD EPYC).", "single points in PBEsol, RPBE, optB86b-vdW, in our DFT code (108 atoms): 112 s on 8 vCPUs (AMD EPYC).", "relaxations of a reference crystal or molecule in each functional, in our DFT code, 8 runs (1 to 9 atoms): 5 to 60 s each on 8 vCPUs (AMD EPYC).", "a search for single sites' forms with the learned potential PET-OMat-S 1.0, which only proposes structures, 2 runs (108 atoms): 58 to 139 s each on 4 vCPUs (AMD EPYC).", "r²SCAN relaxations of one site, in our DFT code, 2 runs (108 atoms): 98 to 335 s each on 8 vCPUs (AMD EPYC 9755).", "r²SCAN single points at the full cutoff, on the fine mesh with a search for lower electronic states, and on the coarse mesh, in our DFT code, 6 runs (108 to 109 atoms): 35 to 43 s each on one H100.", "single points in PBEsol, RPBE, optB86b-vdW, in our DFT code, 3 runs (108 to 109 atoms): 14 to 30 s each on one H100.", "a search for forms and paths with the learned potential PET-OMat-S 1.0, which only proposes structures (109 atoms): 1,940 s on 8 vCPUs (AMD EPYC).", "a stretch of the search for the lowest path, which is many r²SCAN relaxations and elastic bands, in our DFT code (109 atoms): 430 s on one H100."]}